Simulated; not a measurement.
{"formula": "YInSn2Br8", "space_group": "P2/m", "property": "orbital make-up of the electronic states", "method": {"name": "r²SCAN+rVV10, with Löwdin's projections of the states", "program": "our DFT code", "known_error": "In our tests on 61 crystals, our DFT code and VASP agreed within 0.05 eV on a centre and 1 point on a share nine times in ten, but another choice of orbitals often changes a share by 10 to 60% of itself, and typically moves a centre by 0.1 eV, or by 0.3 for an early metal's d and 0.7 for a metal's p."}, "notes": ["Our DFT code projects the states on free atoms' orbitals, made orthogonal by Löwdin's method, and our own script averages over energy, so counts and shares are approximate.", "A shell's centre is the mean energy of the middle 80% of its filled states, over all its element's atoms, and its marks are the means around their 10% and 90% points. Its count includes its share of the bonds, so a formally empty shell has one too.", "Energies are from the valence-band top, and states are counted down to −17 eV. A shell may have gaps between its marks, so its centre is a mean and needn't be a level. Weight in a distant band can pull a mark far out, and the centre too.", "The shares of the highest filled and the lowest empty state are means over any states that are degenerate with them. Those within 0.3 eV can differ, since a flatter band nearby can outweigh that state.", "The rest of the states lies in shells that aren't named, such as most elements' outer s, or in no orbital, as between the atoms. Most metals' empty p shells aren't projected on, so their neighbours' counts and shares take in part of that weight.", "The d shell of Y is wide enough to take in part of the neighbours' states, so its weight in the filled states can be too high.", "These states are calculated without spin–orbit coupling, which would split Br 4p, In 5p and Sn 5p.", "The remaining notes are on the crystal's structure and ground state.", "The gap of a halide in r²SCAN+rVV10 is typically 25 to 35% too narrow, by our tests."], "values": {"filled_shells": {"Y 4d": {"electrons_per_atom": 1.7, "centre_eV": null, "lower_mark_eV": null, "upper_mark_eV": -1.8}, "In 5s": {"electrons_per_atom": 1.9, "centre_eV": -2.45, "lower_mark_eV": -5.0, "upper_mark_eV": -0.3}, "In 5p": {"electrons_per_atom": 0.9, "centre_eV": null, "lower_mark_eV": null, "upper_mark_eV": -2.4}, "Sn 5s": {"electrons_per_atom": 2.0, "centre_eV": -5.78, "lower_mark_eV": -7.8, "upper_mark_eV": -1.1}, "Sn 5p": {"electrons_per_atom": 1.4, "centre_eV": null, "lower_mark_eV": null, "upper_mark_eV": -2.8}, "Br 4p": {"electrons_per_atom": 5.4, "centre_eV": -2.99, "lower_mark_eV": -4.5, "upper_mark_eV": -1.7}}, "shares_within_0.3_eV_of_the_valence_band_top_percent": {"Br 4p": 46, "In 5s": 45, "Sn 5s": 3, "Sn 5p": 2, "Y 4d": 1, "the rest": 2}, "shares_within_0.3_eV_of_the_conduction_band_bottom_percent": {"Sn 5p": 63, "Y 4d": 17, "Br 4p": 7, "In 5p": 3, "the rest": 10}, "shares_of_the_highest_filled_state_percent": {"Br 4p": 50, "In 5s": 43, "Sn 5s": 5, "Sn 5p": 1, "the rest": 2}, "shares_of_the_lowest_empty_state_percent": {"Sn 5p": 76, "Br 4p": 5, "In 5p": 4, "Y 4d": 3, "the rest": 12}}, "structure": {"cell": {"a": 6.69, "b": 8.881, "c": 7.076, "beta": 91.15}, "sites": [["Y", "1a", 0, 0, 0], ["In", "1b", 0, 0.5, 0], ["Sn", "2l", 0.5, 0.2516, 0.5], ["Br", "2m", 0.226, 0, 0.6695], ["Br", "2n", 0.2628, 0.5, 0.6288], ["Br", "4o", 0.2541, 0.2227, 0.147]], "relaxed_in": "r²SCAN+rVV10", "starting_structure": "a calculated one from the Alexandria database"}, "ground_state": {"method": "r²SCAN+rVV10", "program": "our DFT code", "energy_above_hull_meV_per_atom": 66, "magnetic_order": "none"}, "notes_on_the_results": {"notes": ["Part of Y 4d lies far down, among the s bands, which pull its lower mark down to −14.2 eV, and can pull its centre too, which comes out at −4.40 eV, so neither is given as a value.", "Part of In 5p lies far down, among the s bands, which pull its lower mark down to −15.3 eV, and can pull its centre too, which comes out at −5.39 eV, so neither is given as a value.", "Part of Sn 5p lies far down, among the s bands, which pull its lower mark down to −14.6 eV, and can pull its centre too, which comes out at −4.94 eV, so neither is given as a value."]}, "run_times": {"this_property": ["Our DFT code, r²SCAN+rVV10 single point with density of states (12 atoms, 48 k-points, 504-point k-mesh for the density of states): 46 s on 16 vCPUs (Intel Xeon)."]}}